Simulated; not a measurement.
{"formula": "MgGa2SiAs4", "space_group": "I-42m", "property": "Raman spectrum", "method": {"name": "harmonic modes at Γ, from force constants, Born charges and Raman tensors by perturbation theory in r²SCAN, with Placzek's formula for a powder's areas at 532 nm and 300 K, off resonance", "program": "The DFT code, with our own scripts for the modes, their symmetries and their areas", "known_error": "In our tests on 40 insulators, half of 110 measured Raman lines were met within 1.4%, and nine in ten within 7%; the line of largest area was the one that is measured strongest in 8 of 10 crystals (whose spectra we took from memory), and no efficiency was set against a measured one."}, "notes": ["Strongest means of largest area. Widths aren't calculated, and a narrow line may stand taller.", "Only a few kinds of bond are examined in naming a mode's motion, so it may also stretch others.", "Stability away from Γ wasn't calculated.", "The remaining notes are on the crystal's structure and ground state.", "The gap in r²SCAN is typically 20 to 30% too narrow, by our tests."], "caution": "Some of these results are doubtful; see the notes after them.", "structure": {"cell": {"a": 5.769, "c": 11.111}, "sites": [["Mg", "2a", 0, 0, 0], ["Ga", "4d", 0, 0.5, 0.25], ["Si", "2b", 0, 0, 0.5], ["As", "8i", 0.2341, 0.2341, 0.3751]], "relaxed_in": "r²SCAN", "starting_structure": "a calculated one from the Alexandria database"}, "values": {"lines_allowed_by_symmetry": 14, "strongest_line_cm-1": 245, "strongest_line_percent_of_area": 29, "strongest_line_efficiency_1e-9_per_cm_per_sr": 1300, "total_efficiency_1e-9_per_cm_per_sr": 4500, "lines": [{"frequency_cm-1": 83, "symmetry": "E", "area_percent_of_strongest": 67, "kinetic_energy_and_motion": "As 62%, Ga 23%"}, {"frequency_cm-1": 96, "symmetry": "B1", "area_percent_of_strongest": 14, "kinetic_energy_and_motion": "Ga 69%, As 31%"}, {"frequency_cm-1": 122, "symmetry": "E", "area_percent_of_strongest": 37, "kinetic_energy_and_motion": "As 54%, Ga 38%"}, {"frequency_cm-1": 132, "symmetry": "B2", "area_percent_of_strongest": "<1", "kinetic_energy_and_motion": "As 63%, Mg 26%"}, {"frequency_cm-1": 194, "symmetry": "A1", "area_percent_of_strongest": 2, "kinetic_energy_and_motion": "As 100%"}, {"frequency_cm-1": 217, "symmetry": "E", "area_percent_of_strongest": 4, "kinetic_energy_and_motion": "Ga 65%, As 30%; stretches Ga–As"}, {"frequency_cm-1": 218, "symmetry": "A1", "area_percent_of_strongest": 9, "kinetic_energy_and_motion": "As 100%"}, {"frequency_cm-1": 241, "symmetry": "B2", "area_percent_of_strongest": 39, "kinetic_energy_and_motion": "Ga 70%, As 29%; stretches Ga–As"}, {"frequency_cm-1": 245, "symmetry": "E", "area_percent_of_strongest": 100, "kinetic_energy_and_motion": "As 55%, Ga 45%; stretches Ga–As"}, {"frequency_cm-1": 249, "symmetry": "B1", "area_percent_of_strongest": 3, "kinetic_energy_and_motion": "As 69%, Ga 31%; stretches Ga–As"}, {"frequency_cm-1": 307, "symmetry": "B2", "area_percent_of_strongest": 5, "kinetic_energy_and_motion": "Mg 67%, As 33%"}, {"frequency_cm-1": 309, "symmetry": "E", "area_percent_of_strongest": 33, "kinetic_energy_and_motion": "Mg 79%, As 19%"}, {"frequency_cm-1": 384, "symmetry": "B2", "area_percent_of_strongest": 15, "kinetic_energy_and_motion": "Si 83%; stretches Si–As"}, {"frequency_cm-1": 384, "symmetry": "E", "area_percent_of_strongest": 15, "kinetic_energy_and_motion": "Si 80%, As 19%; stretches Si–As"}], "optical_modes_by_where_symmetry_allows_them": {"Raman": "2A1 + 2B1", "Raman and infrared": "4B2 + 6E", "neither Raman nor infrared": "A2"}, "mean_electronic_permittivity": 10.32}, "ground_state": {"method": "r²SCAN", "program": "dft", "energy_above_hull_meV_per_atom": 14, "magnetic_order": "none"}, "notes_on_the_results": {"notes": ["The line at 83 cm⁻¹ is 67% as strong as the strongest, so the calculation's error could make them change places.", "With a least direct gap of only 1.19 eV in r²SCAN, the Raman strengths are rough, and in our test a gap of 1.2 eV gave ZnO the wrong strongest line. They grow fast as a gap narrows, so any error in the gap shows in them, and a laser of 2.33 eV that is near the real gap, or above it, gives other strengths, by resonance.", "Polar modes are given at their transverse frequencies, with only the Raman area that is scattered within about 15 cm⁻¹ of those. Their longitudinal and oblique waves scatter at other frequencies, up to 397 cm⁻¹, and are left out of the lines, the total and the shares."]}, "run_times": {"this_property": ["r²SCAN DFPT Γ-point phonons, permittivity and Born charges with their ground state (8 atoms, 147 k-points, 8×8×8 k-mesh for the density and further k-points of its own for the field's response): 46 s on 16 vCPUs (AMD EPYC).", "r²SCAN DFPT Raman tensors and χ⁽²⁾ with their ground state (8 atoms, 4×4×4 k-mesh, 9×9×9 k-mesh for the density and further k-points of its own for the field's response): 12 min on 16 vCPUs (AMD EPYC).", "Together these used 3.4 vCPU-hours."]}}